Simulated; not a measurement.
{"formula": "Ba3Sr12La", "space_group": "P4/mmm", "property": "relaxed structure and formation energy", "method": {"name": "r²SCAN", "program": "dft", "known_error": "On alloys and other crystals with few anions or none in our tests, it missed measured formation enthalpies by 0.05 eV per atom and volumes by 1.5% on average. Its competing phases and elements may have used any of our builds. Put on one zero, their energies agreed within 0.13 meV per atom in nine of ten, but about one magnetic run in fifty ended in another state."}, "notes": ["A learned potential took the relaxation's first steps, and DFT finished it. No distortion of lower symmetry was looked for, except any that an order of spins or orbitals brings, so the crystal may be unstable against one.", "The hull is built from a list of measured and predicted phases of these elements, in the same method. Most of those were relaxed by a learned potential and then loosely by DFT, which in a few left the potential's cell as it was.", "The states at the Fermi level are averaged over about 0.1 eV.", "A label such as Ba1 counts that element's sites, in the structure's order.", "Our list of phases has no other structure of this formula, so none was compared.", "r²SCAN can give a metal moments that are too large, or that the real one lacks, and can choose the wrong order."], "values": {"formation_energy_eV_per_atom": 0.026, "energy_above_hull_meV_per_atom": 34, "cohesive_energy_eV_per_atom": 1.95, "band_gap_eV": 0.0, "states_at_fermi_level_per_eV_per_atom": 1.09, "unenhanced_sommerfeld_coefficient_mJ_per_K2_per_mol_of_atoms": 2.56, "density_g_per_cm3": 2.92, "volume_Å3_per_atom": 56.97, "magnetic_order": "antiferromagnetic", "kind_of_order_is_decided_in_this_method": true, "net_moment_μB_per_formula_unit": 0.0, "dimensions_of_bonding": 3, "is_polar": false, "nearest_neighbours_Å": {"Sr–La": 4.06, "Sr–Sr": 4.06, "Ba–Sr": 4.19}, "neighbours": {"Ba1": "12 Sr (8 at 4.26 and 4 at 4.71 Å)", "Ba2": "12 Sr (4 at 4.19, 4 at 4.32 and 4 at 4.71 Å) and 1 La at 4.86 Å", "Sr1 and Sr3": "8 Sr at 4.24 to 4.26 Å and 4 Ba at 4.71 Å", "Sr2": "8 Sr at 4.06 Å and 4 La at 4.71 Å", "Sr4": "4 Ba (2 at 4.26 and 2 at 4.32 Å) and 8 Sr (4 at 4.26 and 4 at 4.71 Å)", "Sr5": "9 Sr at 4.06 to 4.71 Å, 2 La at 4.06 Å and 2 Ba at 4.19 Å", "La": "12 Sr (8 at 4.06 and 4 at 4.71 Å) and 2 Ba at 4.86 Å"}, "lowest_mixture_of_other_formulas": [{"formula": "BaSr17", "space_group": "C2/m", "share_of_atoms": 0.77, "formation_energy_eV_per_atom": -0.006, "structure_is_by_analogy": true}, {"formula": "Ba13Sr2", "space_group": "P-1", "share_of_atoms": 0.167, "formation_energy_eV_per_atom": -0.022, "structure_is_from": "Alexandria"}, {"formula": "La", "share_of_atoms": 0.062}], "energy_above_that_mixture_meV_per_atom": 34}, "structure": {"cell": {"a": 6.661, "c": 20.546}, "sites": [["Ba", "1a", 0, 0, 0], ["Ba", "2g", 0, 0, 0.2636], ["Sr", "1c", 0.5, 0.5, 0], ["Sr", "1d", 0.5, 0.5, 0.5], ["Sr", "2h", 0.5, 0.5, 0.2593], ["Sr", "4i", 0, 0.5, 0.1296], ["Sr", "4i", 0, 0.5, 0.3874], ["La", "1b", 0, 0, 0.5]], "relaxed_in": "r²SCAN", "before_relaxation": {"source": "a calculated one from the Alexandria database", "space_group": "P4/mmm", "cell": {"a": 6.641, "c": 19.473}, "sites": [["Ba", "1a", 0, 0, 0], ["Ba", "2g", 0, 0, 0.2602], ["Sr", "1c", 0.5, 0.5, 0], ["Sr", "1d", 0.5, 0.5, 0.5], ["Sr", "2h", 0.5, 0.5, 0.257], ["Sr", "4i", 0, 0.5, 0.1283], ["Sr", "4i", 0, 0.5, 0.3862], ["La", "1b", 0, 0, 0.5]]}}, "notes_on_the_results": {"notes": ["The formation energy is relative to bcc Ba, fcc Sr (ferromagnetic in r²SCAN, unlike the real metal; the moments lower that metal by about 8 meV per Sr atom) and double hcp La."]}, "run_times": {"relaxation_and_ground_state": ["The learned potential PET-MAD, first guess at the structure, which DFT may not use (16 atoms): 10 s on 4 vCPUs (AMD EPYC).", "r²SCAN single point, 5 runs (16 atoms): from 21 s (36 k-points, light settings) to 86 s (16 k-points, spin-polarised) on 4 vCPUs (AMD EPYC), summing to 5.5 min.", "r²SCAN single point, 16 runs (spin-polarised, light settings): from 24 s (16 atoms, 50 k-points) to 2.1 min (64 atoms, 25 k-points) on 16 vCPUs (AMD EPYC), summing to 13 min.", "r²SCAN relaxation, 8 runs (spin-polarised): from 74 s (16 atoms, 50 k-points, 6 steps) to 4.4 min (32 atoms, 147 k-points, 2 steps) on 16 vCPUs (AMD EPYC), summing to 16 min.", "r²SCAN single point with band energies (32 atoms, 147 k-points, bands at 39 k-points, spin-polarised): 5.5 min on 16 vCPUs (AMD EPYC).", "Together these used 9.5 vCPU-hours."]}}